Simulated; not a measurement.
{"formula": "Hf2Au2Zn15", "space_group": "R-3m", "property": "plasma frequency and Fermi velocity", "method": {"name": "r²SCAN", "program": "The DFT code and BoltzTraP2 26.3.1", "known_error": "In our tests on 28 metals, its plasma frequencies missed the measured ones by 13% in the median and were mostly too high, most of all in the magnets Fe and FeSn, at 1.7 and 2.6 times the measured."}, "notes": ["BoltzTraP2 interpolated the bands from 598 irreducible k-points. The sums over the Fermi surface are at 300 K, without spin–orbit coupling. The plasma frequency is Drude's, unscreened. All electrons are taken to have one mean free path λ, which isn't calculated. Correlations that make electrons heavier are left out."], "structure": {"cell": {"a": 8.759, "c": 12.829}, "sites": [["Hf", "6c", 0, 0, 0.342], ["Au", "6c", 0, 0, 0.1126], ["Zn", "9d", 0.5, 0, 0.5], ["Zn", "18f", 0.3033, 0, 0], ["Zn", "18h", 0.1591, 0.8409, 0.485]], "relaxed_in": "r²SCAN", "starting_structure": "a calculated one from the Alexandria database"}, "values": {"plasma_frequency_eV": 4.07, "rms_fermi_velocity_1e5_m_per_s": 6.39, "resistivity_times_mean_free_path_1e-16_ohm_m2": 20.0, "lowest_plasma_frequency_eV": 4.06, "highest_plasma_frequency_eV": 4.07, "resistivity_times_mean_free_path_along_best_axis_1e-16_ohm_m2": 19.8, "resistivity_times_mean_free_path_along_worst_axis_1e-16_ohm_m2": 20.4}, "ground_state": {"method": "r²SCAN", "program": "dft", "energy_above_hull_meV_per_atom": 22, "magnetic_order": "none"}, "notes_on_the_results": {"notes": ["The plasma frequency is 4.07 eV in the ab plane and 4.06 along c, with a root mean square of 4.07. On their own k-mesh, these sums have 0.23 states per eV and atom at the Fermi level.", "The resistivity times λ is 19.8 × 10⁻¹⁶ Ω m² in the ab plane and 20.4 along c, with a harmonic mean of 20.0."]}, "run_times": {"this_property": ["r²SCAN single point with band energies, 7 runs (19 atoms, 175 k-points): from 20 s (bands at 44 k-points) to 99 s (bands at 320 k-points) on 16 vCPUs, summing to 6.8 min.", "BoltzTraP2, band interpolation and Boltzmann transport, 4 runs (19 atoms, 6 bands): from 5 s (98 irreducible k-points) to 7 s (598 irreducible k-points) on 4 vCPUs (AMD EPYC), summing to 25 s.", "Together these used 1.9 vCPU-hours."]}}